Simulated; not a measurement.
{"formula": "CaSc2O4", "space_group": "Cmcm", "property": "point defect", "of": {"defect": "Li on Ca's site"}, "method": {"name": "HSE06 supercell at one k-point, with the atoms held where r²SCAN left them after a search in PBEsol, and corrected for its size", "program": "VASP 6.6.1, with our DFT code for the band gap and the permittivities, and pydefect 0.10.1 for the correction", "known_error": "Only two deep acceptors' levels were checked, which were 0.06 and 0.13 eV deeper than measured; it binds localised holes less deeply than our study in r²SCAN, by up to 2 eV in the widest gaps."}, "notes": ["Charges from +1 to −1 were calculated, in a supercell of 98 atoms whose images lie 10.3 Å apart. There, at one mean-value k-point, away from Γ, VASP relaxed ten defect structures with PBEsol, and then, with r²SCAN, the best at each charge that the defect held. A relaxation stops, often at its first step in the second functional, once it is predicted to gain under 4 meV more in the first or 8 meV in the second, and that gain is counted. One that runs out of steps may have up to 50 meV left. The size correction (after Kumagai and Oba) uses a static permittivity of 18 to 23 by axis.", "This Li has no valence electron left to give once the defect's charge is −1, so at +1 the further holes are on the host's atoms. Only the nearest neighbours are listed, so longer bonds may be left out.", "The remaining notes are on the crystal's structure and ground state.", "The gap in r²SCAN is typically 20 to 30% too narrow, by our tests."], "caution": "Some of these results are doubtful; see the notes after them.", "values": {"host_band_gap_eV": 4.49, "stable_charges": null, "transition_levels": [{"charges": "+1/-1", "above_valence_band_eV": null, "below_conduction_band_eV": null}]}, "structure": {"cell": {"a": 3.111, "b": 10.277, "c": 10.363}, "sites": [["Ca", "4c", 0, 0.1121, 0.25], ["Sc", "8f", 0, 0.3663, 0.0724], ["O", "4a", 0, 0, 0], ["O", "4c", 0, 0.4505, 0.25], ["O", "8f", 0, 0.2657, 0.61]], "relaxed_in": "r²SCAN", "starting_structure": "a calculated one from the Alexandria database"}, "ground_state": {"method": "r²SCAN", "program": "our DFT code", "energy_above_hull_meV_per_atom": 16, "magnetic_order": "none"}, "notes_on_the_results": {"notes": ["VASP then ran HSE06 on three of the defect's structures and on the perfect cell, with the atoms held. Those are the states that were stable in r²SCAN or might become so, and the hybrid hasn't tested any other charge. The valence-band top is the perfect cell's highest level, moved by r²SCAN's step from its k-point to the true top, and the gap of 4.5 eV is HSE06's by our DFT code.", "As the Fermi level rises through the gap, the defect's charge seems to go from +1 to −1. (+1/−1) isn't settled: at a charge of 0, the study in r²SCAN, with self-interaction taken out, traps its hole, and the hybrid binds it less than that study does, and by under 0.6 eV if at all, on a structure from that study. Whatever that state's energy, the charges +1 and −1 cross 0.87 eV above the valence-band top and 3.62 eV below the conduction-band bottom, so the acceptor level is at least that deep. The charge of +1 may not be stable at all, since the state at a charge of 0 may lie lower.", "Counting from the valence-band top, the study from r²SCAN's energies, in the same gap, has (+1/0) unsettled at 0.66 eV; (0/−1) at 0.90 eV. That study's energy at a charge of 0 isn't plain r²SCAN's, whose self-interaction tends to spread a carrier. The trapped hole's energy is taken from its orbital, as calculated in the same structure without that carrier.", "At a charge of −1, it has 5 O at 1.96 to 2.57 Å, where Ca had 6 O at 2.28 to 2.47 Å (of which 2 O are now 3.10 Å away), and lies 0.7 Å off the site. At a charge of +1, it has 6 O at 2.03 to 2.38 Å, where Ca had 6 O at 2.28 to 2.47 Å, and lies 0.3 Å off the site, and 2 O atoms have moved 0.8 Å towards the defect's site, and two O have formed a bond of 1.52 Å.", "At a charge of +1, HSE06 leaves a force of 0.7 eV/Å, net of any in the perfect cell, on an atom, so that state might gain up to some tenths of an eV by relaxing. With self-interaction taken out, the study in r²SCAN traps a hole 0.90 eV from the valence-band top, at a charge of 0. Methods can differ by half an eV or more on such a carrier, even on one structure.", "These further numbers aren't settled. A state at a charge of 0 isn't counted, since a carrier is bound less than in r²SCAN with its self-interaction taken out. If it is counted, then by HSE06's own states, at +1, 0 and −1, the metastable (0/−1) lies 0.59 eV above the valence-band top.", "HSE06 often makes so wide a gap too narrow, by a few tenths of an eV or, in the widest, by over 2 eV, so levels may lie further from one edge or both than is given, and one just inside the true gap may be missed.", "The remaining notes are on the crystal's structure and ground state.", "The crystal lies 16 meV per atom above another structure of this formula, a measured one (COD 1528585) in space group Pnma."]}, "run_times": {"this_property": ["Our DFT code, r²SCAN single point (14 atoms, 80 k-points): 13 s on 4 vCPUs (AMD EPYC).", "Our DFT code, HSE06 single point (14 atoms, 48 k-points): 42 s on 16 vCPUs (AMD EPYC).", "Our DFT code, r²SCAN single point with band energies (14 atoms, 108 k-points, bands at 4 k-points): 12 s on 4 vCPUs (AMD EPYC).", "Our DFT code, r²SCAN DFPT Γ-point phonons, permittivity and Born charges with their ground state (14 atoms, 80 k-points, further k-points of its own for the field's response): 26 s on 16 vCPUs (AMD EPYC).", "pydefect, finite-size charge corrections, 24 runs: 2 to 4 s each on 4 vCPUs (AMD EPYC), summing to 62 s.", "Its runs, timed or not, include those on the perfect crystal, and the semilocal search for the defect's structures."]}}